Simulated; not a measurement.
{"formula": "LaAgTe2", "space_group": "P2_1/c", "property": "spin–orbit splittings at the band edges", "method": {"name": "r²SCAN with spin–orbit coupling", "program": "dft", "known_error": "In our tests on 11 semiconductors with no atom heavier than tellurium, r²SCAN's split-off energies were typically 5% under the measured ones (in Carrier and Wei, arXiv:cond-mat/0403409), while its gaps are usually too narrow, and its spin splittings have had only one test against measurement (Sakano et al., arXiv:1205.3005)."}, "notes": ["The bands, and so the gap, were made self-consistent with spin–orbit coupling, with no atom moved.", "The crystal has an inversion, which with time reversal keeps every level twofold, so no band's spins are split.", "The remaining notes are on the crystal's structure and ground state.", "r²SCAN+rVV10 puts Cu's and Ag's filled d levels too high, so such a compound's gap is typically 0.6 to 1.1 eV too narrow, and can close.", "With spin–orbit coupling a gap in r²SCAN+rVV10 is usually too narrow, so it needn't be nearer the real one than the gap without."], "caution": "Some of these results are doubtful; see the notes after them.", "structure": {"cell": {"a": 7.352, "b": 8.204, "c": 7.942, "beta": 96.54}, "sites": [["Ag", "4e", 0.066, 0.1635, 0.0402], ["La", "4e", 0.3036, 0.5429, 0.2008], ["Te", "4e", 0.1125, 0.6023, 0.7891], ["Te", "4e", 0.4302, 0.225, 0.9986]], "relaxed_in": "r²SCAN+rVV10", "starting_structure": "a calculated one from the Alexandria database"}, "values": {"r²SCAN_gap_without_the_coupling_eV": 0.99, "r²SCAN_gap_with_the_coupling_eV": 0.81, "valence_top_at": "Γ", "conduction_bottom_at": "Γ", "valence_spin_splitting_meV": 0, "valence_spin_splitting_coefficient_α_eV_Å": 0, "conduction_spin_splitting_meV": 0, "conduction_spin_splitting_coefficient_α_eV_Å": 0}, "ground_state": {"method": "r²SCAN+rVV10", "program": "dft", "energy_above_hull_meV_per_atom": 6, "magnetic_order": "none"}, "notes_on_the_results": {"notes": ["Without the coupling, the valence edge at Γ has three levels within 417 meV. With it, the second pair of levels there lies 242 meV lower than the first, and the third 902 meV lower. The closest fit to one threefold level has a split-off energy of 716 meV. That doesn't count as a value, since levels so far apart may be unrelated, and fit by chance.", "Without the coupling, the conduction edge isn't a threefold level that lies clear of the other bands, so it gets no split-off energy."]}, "run_times": {"this_property": ["r²SCAN single point (16 atoms, 3×3×3 k-mesh): 16 s on 4 vCPUs (AMD EPYC).", "r²SCAN single point (16 atoms, 90 k-points): 14 s on 16 vCPUs (AMD EPYC).", "r²SCAN single point with band energies (16 atoms, 54 k-points, bands at 86 k-points): 35 s on 16 vCPUs (AMD EPYC).", "r²SCAN single point with band energies (16 atoms, 54 k-points, bands at 5 k-points): 27 s on 4 vCPUs (AMD EPYC).", "r²SCAN+SOC single point with band energies (16 atoms, 36 k-points, with a search for the band edges over many further k-points): 40 s on 16 vCPUs (AMD EPYC).", "Together these used 27 vCPU-minutes."]}}